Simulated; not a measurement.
{"formula": "WO3", "space_group": "P-42_1m", "property": "refractive index and optical absorption", "method": {"name": "r²SCAN by independent particles, moved to HSE06's gap, without excitons, local fields, phonons or spin–orbit coupling", "program": "dft", "known_error": "In our tests on 54 crystals with direct gaps over 1.2 eV, it missed the refractive index measured below the gap by 3% on average, while Abbe numbers were about a quarter too high, and absorption near the edge was often only half the measured."}, "notes": ["If p, d or f levels of W form a band edge, spin–orbit coupling mixes them, which can brighten a weak or forbidden transition, though not one that parity forbids, and can shrink the spread between polarisations.", "The onsets share the error of HSE06's gap. In our tests on 25 oxides of early transition metals to which it gave 2 to 4 eV, HSE06 missed the measured gap, mostly an edge of absorption, by 0.4 eV on average, and was usually too wide.", "The remaining notes are on the crystal's structure and ground state.", "The gap in r²SCAN is typically 20 to 30% too narrow, by our tests."], "caution": "Some of these results are doubtful; see the notes after them.", "values": {"refractive_index_at_long_wavelengths": 2.25, "electronic_permittivity": 5.05, "refractive_index_at_589_nm": 2.36, "refractive_index_at_589_nm_by_polarisation": {"across c": 2.39, "along c": 2.29}, "birefringence_at_long_wavelengths": 0.067, "birefringence_at_589_nm": 0.098, "abbe_number": null, "onset_of_direct_absorption_at_1_per_μm_eV": 3.67, "onset_above_band_gap_eV": 1.17, "onset_of_direct_absorption_at_10_per_μm_eV": 3.81, "direct_absorption_at_589_nm_per_μm": 0, "efficiency_of_an_ideal_solar_cell_0.5_μm_thick_by_direct_absorption_percent": 1.9}, "measured": ["Measured on WO3 (P21/c): electronic permittivity 5 (300 K).", "Measured on WO3 (P21/c): refractive index 2.5 (single crystal, 298 K, mean of principal indices, modified Chaulnes method).", "Measured on WO3 (P21/c): refractive index 2.3.", "Measured on WO3 (P21/c): size of the birefringence 0.42 (single crystal, 298 K, maximum birefringence, modified Chaulnes method)."], "structure": {"cell": {"a": 7.563, "c": 3.901}, "sites": [["W", "4e", 0.2309, 0.7309, 0.0598], ["O", "4e", 0.2438, 0.7438, 0.5093], ["O", "8f", 0.0057, 0.2509, 0.005]], "relaxed_in": "r²SCAN", "starting_structure": "a calculated one from the Materials Project"}, "ground_state": {"method": "r²SCAN", "program": "dft", "energy_above_hull_meV_per_atom": 0, "magnetic_order": "none"}, "notes_on_the_results": {"notes": ["Every transition is moved up by 0.86 eV, which makes the least direct gap 2.51 eV, as in HSE06. That is also its band gap, to within 0.02 eV.", "The transition across r²SCAN's least direct gap, at Γ, is forbidden or nearly so: its Kane energy 2|p|²/m is under 0.01 eV. The first transition at that point whose mean Kane energy is 1 eV or more lies 1.26 eV higher.", "Direct absorption that is under 1 per μm, but can still matter in a thick piece, begins at the least direct gap of 2.51 eV.", "Some polarisation reaches 1 per μm at 3.57 eV, and at 4.29 eV all of them do, a spread of 0.72 eV. By axis, it is first reached at 3.57 eV across c and 4.29 eV along c.", "Up to 10 eV, the mean ε₂, smoothed, has peaks of 8.1 at 6.6 eV and 3.0 at 8.7 eV.", "The mean index rises by 0.0902 from 656 to 486 nm, for an Abbe number of 15.0, which doesn't count, since the crystal absorbs at or near those wavelengths.", "Sunlight (AM1.5G) offers 6.2 mA/cm² above the band gap of 2.50 eV, of which a film 500 nm thick on a mirror, with no reflection at its front, absorbs 1.0. With only the radiative loss of a perfect absorber with that gap, a film's efficiency would be 1.9%.", "Spin–orbit coupling, which is left out, narrows the least direct gap by 0.07 eV, and may move the onsets by as much."]}, "run_times": {"this_property": ["HSE06 single point with band energies (16 atoms, 54 k-points, bands at 1 k-point): 37 s on 16 vCPUs (Intel Xeon).", "r²SCAN single point with independent-particle optics, 2 runs (16 atoms, 72 k-points): 10 s (1 k-point for the optics, 44 empty bands) and 1.9 min (69 empty bands) on 4 vCPUs (AMD EPYC).", "Together these used 18 vCPU-minutes."]}}